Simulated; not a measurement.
{"material": "ErAs on AlN(0001)", "family": "contacts to nitride semiconductors", "design": {"semiconductor": "AlN", "face": "(0001)", "contact": "ErAs"}, "name": "ErAs on AlN(0001)", "semiconductor": "AlN", "semiconductor_face": "(0001)", "contact": "ErAs", "contact_structure": "rock salt", "contact_space_group": "Fm-3m", "spin": "none, so any magnetic order is left out", "terminating_element": null, "segregated_element": null, "method": "Periodic cells of alternating semiconductor and contact, each with two interfaces and its own orientation of the contact, which takes the strain. The learned potential PET-MAD chose each cell's endings and arrangement. Our DFT code then relaxed all but the semiconductor's middle in r²SCAN (PAW, 480 eV). A barrier joins r²SCAN's Fermi level to the bulk's HSE06 band edges through the electrostatic potential in that middle, with spin–orbit coupling in the valence edge. It is the named face's, and the interface energy is the mean of that face's and the opposite one's. The interface energy is against the bulk semiconductor and the strained contact, whose strain energy is the learned potential's, at the chemical potentials given, which are in the middle of any range that is left free, and against the pure element for any added atoms. That with no reservoir has each cell at the potentials that favour it least, of those that the two crystals allow. A relaxation has settled once its forces are under 0.12 eV/Å and the next step promises under 0.03 eV, or once they are under 0.35 eV/Å and two steps have gained under 0.03 eV.", "check_against_measurements": {"summary": "This method failed its comparison with measurements on such contacts. Against published electron barriers of 13 contacts on GaN and AlN, it was 1.16 eV off (root mean square), though studies of n-type and p-type layers differ by more than that among themselves. Within one study, the difference between two contacts was 1.00 eV off, which is worse than the 0.42 eV of predicting none. AlGaN₂, BN, most compounds and interface energies are unchecked. That comparison came before the search was made to favour stoichiometric faces, and a rerun of most of its cases was still worse than predicting none. The calculated gaps of GaN and AlN are 3.15 and 5.61 eV, against a measured 3.43 (Liu et al., MRS Proceedings) and 6.02 (Physical Review B 82, 075208, 2010). So these values are this method's, and aren't known to be a real contact's.", "properties": {}}, "known_limit": "Where our DFT code holds a lanthanide's 4f shell in the core, it uses pslibrary's PAW files with an added f projector. That projector was set by agreement with VASP, so a repeat in VASP isn't wholly independent.", "notes": ["with one cell, the barrier is that of the arrangement found, and another search could give a different one", "on this polar face the barrier is rough, as the potential's slope in the semiconductor's middle is followed in a straight line to the face", "arsenic's chemical potential is against its layers as r²SCAN relaxed them, which lie much further apart than in grey arsenic", "the 4f electrons of Er are held in the core, as for a trivalent atom", "every interface is clean and at 0 K; the search lets the outer 3 to 4 Å of each crystal mix, which for a reactive metal can take up most or all of the contact, as that may be only 11 Å thick", "the search is short and can miss the lowest arrangement, and the barriers have no image lowering or band bending", "the k-mesh is shifted to leave out the zone's centre, so states at a band's very edge aren't sampled; a negative barrier means that the Fermi level lies in the band, and its size is rough", "VASP supplied the band edges' small steps from the k-mesh to the true extrema, and the spin–orbit shift", "the learned potential was given Y in place of Er", "in choosing the cells, any more or less N than a stoichiometric face has was priced at whichever end of the semiconductor's range of chemical potentials favours it least", "the search could add or remove outer atoms, so the element that meets the contact needn't be the one that usually ends this face"], "electron_barrier_eV": 3.35, "hole_barrier_eV": 2.26, "hse06_band_gap_eV": 5.61, "interface_energy_J_per_m2": 1.67, "interface_energy_with_no_reservoir_J_per_m2": 1.67, "values_are": "means over the cells", "cells_without_a_result": 0, "barrier_standard_error_eV": 0.27, "barrier_standard_error_is": "from the 0.27 eV by which such a contact's cells usually scatter", "chemical_potentials_against_the_elements_eV": {"Al": -1.63, "N": -1.63, "Er": -1.8, "As": -1.8}, "cells": [{"contact_face": "(111)", "contact_strains_percent": [1.1, 1.1], "area_angstrom2": 58.5, "formula": "Al63As16Er16N63", "electron_barrier_eV": 3.35, "hole_barrier_eV": 2.26, "interface_energy_J_per_m2": 1.67, "rough_electron_barrier_at_the_opposite_face_eV": 2.41, "k_mesh": [4, 4, 1], "largest_force_eV_per_angstrom": 0.097, "relaxation_settled": true, "thickest_mixed_layer_angstrom": 0.0, "contact_atoms": 32, "contact_atoms_over_3.6_angstrom_from_the_semiconductors": 24, "structure_from_the_learned_potential": {"lattice_angstrom": [[-1.553, 8.069, 0.0], [-6.212, -5.38, 0.0], [-1.624, -2.703, 36.421]], "species": ["As", "As", "As", "As", "Er", "Er", "Er", "Er", "N", "N", "N", "N", "N", "N", "N", "Al", "Al", "Al", "Al", "Al", "Al", "Al", "N", "N", "N", "N", "N", "N", "N", "Al", "Al", "Al", "Al", "Al", "Al", "Al", "N", "N", "N", "N", "N", "N", "N", "Al", "Al", "Al", "Al", "Al", "Al", "Al", "N", "N", "N", "N", "N", "N", "N", "Al", "Al", "Al", "Al", "Al", "Al", "Al", "N", "N", "N", "N", "N", "N", "N", "Al", "Al", "Al", "Al", "Al", "Al", "Al", "N", "N", "N", "N", "N", "N", "N", "Al", "Al", "Al", "Al", "Al", "Al", "Al", "N", "N", "N", "N", "N", "N", "N", "Al", "Al", "Al", "Al", "Al", "Al", "Al", "N", "N", "N", "N", "N", "N", "N", "Al", "Al", "Al", "Al", "Al", "Al", "Al", "N", "N", "N", "N", "N", "N", "N", "Al", "Al", "Al", "Al", "Al", "Al", "Al", "As", "As", "As", "As", "Er", "Er", "Er", "Er", "As", "As", "As", "As", "Er", "Er", "Er", "Er", "As", "As", "As", "As", "Er", "Er", "Er", "Er"], "cartesian_positions_angstrom": [[-3.044, 1.824, -13.895], [-3.787, 5.928, -13.891], [-6.206, -0.912, -13.889], [-6.864, 3.094, -13.871], [-4.574, -2.681, -12.471], [-2.37, 4.025, -12.195], [-1.481, 0.157, -12.179], [-5.267, 1.25, -12.164], [-3.071, -0.015, -10.408], [-1.554, 2.735, -10.385], [-4.699, 2.655, -10.376], [-6.18, 0.073, -10.294], [-3.055, 5.302, -10.29], [-0.092, -0.004, -10.281], [-4.652, -2.693, -10.254], [-3.102, 1.795, -9.725], [-4.639, -0.876, -9.692], [-6.238, -3.576, -9.69], [-4.644, 4.443, -9.69], [-1.572, -0.996, -9.604], [-6.295, 1.847, -9.6], [-1.466, 4.516, -9.587], [-3.104, 1.791, -7.822], [-4.649, -0.886, -7.795], [-6.224, -3.583, -7.792], [-4.653, 4.468, -7.791], [-1.566, -0.917, -7.746], [-6.226, 1.808, -7.742], [-1.531, 4.483, -7.735], [-4.658, -2.691, -7.198], [-4.652, 2.689, -7.171], [-3.111, 0.005, -7.169], [-1.555, 2.68, -7.167], [-0.017, 0.013, -7.155], [-3.111, 5.359, -7.15], [-6.192, 0.006, -7.149], [-4.659, -2.69, -5.295], [-6.206, 0.0, -5.268], [-3.108, 0.004, -5.281], [-4.654, 2.687, -5.282], [-0.004, 0.003, -5.271], [-1.557, 2.684, -5.28], [-3.108, 5.374, -5.268], [-6.211, -3.584, -4.676], [-1.551, 4.48, -4.674], [-4.656, -0.901, -4.675], [-6.212, 1.796, -4.675], [-1.556, -0.898, -4.674], [-3.107, 1.792, -4.67], [-4.663, 4.481, -4.676], [-6.212, -3.586, -2.781], [-1.553, 4.483, -2.781], [-4.659, -0.897, -2.781], [-6.212, 1.793, -2.781], [-1.553, -0.897, -2.781], [-3.106, 1.793, -2.781], [-4.659, 4.483, -2.781], [-4.659, -2.69, -2.193], [-6.212, 0.0, -2.193], [-3.106, 0.0, -2.193], [-4.659, 2.69, -2.193], [0.0, 0.0, -2.193], [-1.553, 2.69, -2.193], [-3.106, 5.38, -2.193], [-4.659, -2.69, -0.294], [-6.212, 0.0, -0.294], [-3.106, 0.0, -0.294], [-4.659, 2.69, -0.294], [0.0, 0.0, -0.294], [-1.553, 2.69, -0.294], [-3.106, 5.38, -0.294], [-6.212, -3.586, 0.294], [-1.553, 4.483, 0.294], [-4.659, -0.897, 0.294], [-6.212, 1.793, 0.294], [-1.553, -0.897, 0.294], [-3.106, 1.793, 0.294], [-4.659, 4.483, 0.294], [-6.212, -3.586, 2.193], [-1.553, 4.483, 2.193], [-4.659, -0.897, 2.193], [-6.212, 1.793, 2.193], [-1.553, -0.897, 2.193], [-3.106, 1.793, 2.193], [-4.659, 4.483, 2.193], [-4.659, -2.69, 2.781], [-6.212, 0.0, 2.781], [-3.106, 0.0, 2.781], [-4.659, 2.69, 2.781], [0.0, 0.0, 2.781], [-1.553, 2.69, 2.781], [-3.106, 5.38, 2.781], [-4.663, -2.685, 4.685], [-6.206, 0.001, 4.686], [-3.108, -0.006, 4.685], [-4.658, 2.686, 4.685], [0.0, 0.0, 4.684], [-1.55, 2.692, 4.685], [-3.109, 5.381, 4.685], [-6.21, -3.588, 5.27], [-1.55, 4.491, 5.26], [-4.659, -0.896, 5.286], [-6.214, 1.793, 5.27], [-1.553, -0.894, 5.27], [-3.101, 1.787, 5.26], [-4.667, 4.482, 5.26], [-1.55, 4.508, 7.16], [-4.681, 4.474, 7.16], [-3.086, 1.78, 7.16], [-6.213, -3.587, 7.177], [-1.55, -0.896, 7.176], [-6.212, 1.797, 7.177], [-4.658, -0.895, 7.211], [-3.13, 5.372, 7.722], [-4.639, 2.675, 7.722], [-1.548, 2.717, 7.721], [0.0, 0.002, 7.767], [-6.215, 0.017, 7.778], [-3.09, -0.003, 7.778], [-4.67, -2.699, 7.778], [-1.54, 2.778, 9.61], [-3.188, 5.348, 9.612], [-4.591, 2.637, 9.612], [-0.001, 0.002, 9.694], [-6.219, 0.05, 9.715], [-3.062, -0.015, 9.716], [-4.697, -2.717, 9.715], [-1.598, 4.561, 10.256], [-3.017, 1.797, 10.258], [-4.704, 4.407, 10.259], [-4.66, -0.894, 10.283], [-1.519, -0.959, 10.31], [-6.176, 1.859, 10.31], [-6.286, -3.582, 10.312], [-2.285, 5.856, 12.421], [-1.558, 1.745, 12.424], [-5.479, 3.166, 12.423], [-4.659, -0.895, 12.668], [-0.804, 4.053, 14.032], [-4.656, 5.349, 14.033], [-3.853, 1.362, 14.034], [-6.209, -5.375, 14.064], [-3.106, 3.591, 15.82], [-6.209, 0.908, 15.811], [-2.323, -0.451, 15.81], [-5.443, -3.136, 15.812], [-4.657, -0.893, 17.418], [-1.548, 1.791, 17.429], [-5.442, 3.139, 17.429], [-2.327, 5.839, 17.428], [-3.874, 1.344, 19.172], [-0.776, 4.05, 19.169], [-3.112, -2.692, 19.17], [-0.001, 0.006, 19.18], [-5.449, -3.119, 20.792], [-2.331, -0.47, 20.795], [-6.196, 0.91, 20.793], [-3.102, 3.589, 20.805]]}, "structure_relaxed_in_r2scan": {"lattice_angstrom": [[-1.553, 8.069, 0.0], [-6.212, -5.38, 0.0], [-1.6, -2.704, 36.141]], "species": ["As", "As", "As", "As", "Er", "Er", "Er", "Er", "N", "N", "N", "N", "N", "N", "N", "Al", "Al", "Al", "Al", "Al", "Al", "Al", "N", "N", "N", "N", "N", "N", "N", "Al", "Al", "Al", "Al", "Al", "Al", "Al", "N", "N", "N", "N", "N", "N", "N", "Al", "Al", "Al", "Al", "Al", "Al", "Al", "N", "N", "N", "N", "N", "N", "N", "Al", "Al", "Al", "Al", "Al", "Al", "Al", "N", "N", "N", "N", "N", "N", "N", "Al", "Al", "Al", "Al", "Al", "Al", "Al", "N", "N", "N", "N", "N", "N", "N", "Al", "Al", "Al", "Al", "Al", "Al", "Al", "N", "N", "N", "N", "N", "N", "N", "Al", "Al", "Al", "Al", "Al", "Al", "Al", "N", "N", "N", "N", "N", "N", "N", "Al", "Al", "Al", "Al", "Al", "Al", "Al", "N", "N", "N", "N", "N", "N", "N", "Al", "Al", "Al", "Al", "Al", "Al", "Al", "As", "As", "As", "As", "Er", "Er", "Er", "Er", "As", "As", "As", "As", "Er", "Er", "Er", "Er", "As", "As", "As", "As", "Er", "Er", "Er", "Er"], "cartesian_positions_angstrom": [[-3.064, 1.812, -13.79], [-3.812, 5.908, -13.782], [-6.229, -0.904, -13.782], [-6.9, 3.094, -13.766], [-4.606, -2.677, -12.457], [-2.366, 4.018, -12.169], [-1.511, 0.125, -12.162], [-5.309, 1.29, -12.158], [-3.058, -0.018, -10.367], [-1.554, 2.744, -10.356], [-4.7, 2.654, -10.35], [-6.173, 0.086, -10.263], [-3.046, 5.298, -10.255], [-0.098, -0.006, -10.252], [-4.652, -2.69, -10.249], [-3.101, 1.795, -9.732], [-4.635, -0.868, -9.704], [-6.241, -3.577, -9.703], [-4.641, 4.446, -9.701], [-1.568, -0.999, -9.597], [-6.296, 1.854, -9.596], [-1.457, 4.522, -9.586], [-3.104, 1.793, -7.805], [-4.648, -0.887, -7.784], [-6.222, -3.581, -7.782], [-4.654, 4.47, -7.781], [-1.565, -0.917, -7.726], [-6.224, 1.812, -7.726], [-1.528, 4.483, -7.72], [-4.657, -2.689, -7.205], [-4.65, 2.691, -7.176], [-3.111, 0.006, -7.175], [-1.553, 2.681, -7.174], [-0.016, 0.015, -7.162], [-3.11, 5.358, -7.159], [-6.189, 0.008, -7.158], [-4.658, -2.69, -5.289], [-6.206, 0.001, -5.265], [-3.107, 0.004, -5.275], [-4.654, 2.689, -5.276], [-0.003, 0.004, -5.267], [-1.555, 2.685, -5.274], [-3.107, 5.375, -5.265], [-6.21, -3.583, -4.681], [-1.551, 4.481, -4.68], [-4.656, -0.899, -4.68], [-6.211, 1.796, -4.681], [-1.555, -0.897, -4.68], [-3.106, 1.793, -4.675], [-4.662, 4.482, -4.681], [-6.212, -3.586, -2.781], [-1.553, 4.483, -2.781], [-4.659, -0.897, -2.781], [-6.212, 1.793, -2.781], [-1.553, -0.897, -2.781], [-3.106, 1.793, -2.781], [-4.659, 4.483, -2.781], [-4.659, -2.69, -2.193], [-6.212, 0.0, -2.193], [-3.106, 0.0, -2.193], [-4.659, 2.69, -2.193], [0.0, 0.0, -2.193], [-1.553, 2.69, -2.193], [-3.106, 5.38, -2.193], [-4.659, -2.69, -0.294], [-6.212, 0.0, -0.294], [-3.106, 0.0, -0.294], [-4.659, 2.69, -0.294], [0.0, 0.0, -0.294], [-1.553, 2.69, -0.294], [-3.106, 5.38, -0.294], [-6.212, -3.586, 0.294], [-1.553, 4.483, 0.294], [-4.659, -0.897, 0.294], [-6.212, 1.793, 0.294], [-1.553, -0.897, 0.294], [-3.106, 1.793, 0.294], [-4.659, 4.483, 0.294], [-6.212, -3.586, 2.193], [-1.553, 4.483, 2.193], [-4.659, -0.897, 2.193], [-6.212, 1.793, 2.193], [-1.553, -0.897, 2.193], [-3.106, 1.793, 2.193], [-4.659, 4.483, 2.193], [-4.659, -2.69, 2.781], [-6.212, 0.0, 2.781], [-3.106, 0.0, 2.781], [-4.659, 2.69, 2.781], [0.0, 0.0, 2.781], [-1.553, 2.69, 2.781], [-3.106, 5.38, 2.781], [-4.663, -2.686, 4.677], [-6.206, 0.001, 4.677], [-3.108, -0.006, 4.678], [-4.658, 2.686, 4.676], [-0.0, -0.0, 4.676], [-1.551, 2.692, 4.676], [-3.109, 5.38, 4.676], [-6.211, -3.588, 5.278], [-1.55, 4.49, 5.268], [-4.659, -0.897, 5.294], [-6.214, 1.792, 5.278], [-1.552, -0.895, 5.278], [-3.101, 1.786, 5.268], [-4.667, 4.482, 5.269], [-1.551, 4.506, 7.157], [-4.681, 4.473, 7.157], [-3.088, 1.778, 7.158], [-6.216, -3.59, 7.173], [-1.549, -0.899, 7.173], [-6.214, 1.797, 7.173], [-4.66, -0.898, 7.208], [-3.131, 5.369, 7.741], [-4.639, 2.672, 7.741], [-1.549, 2.715, 7.74], [-0.0, -0.001, 7.79], [-6.217, 0.018, 7.796], [-3.088, -0.007, 7.796], [-4.673, -2.704, 7.796], [-1.542, 2.78, 9.615], [-3.192, 5.342, 9.615], [-4.587, 2.632, 9.615], [-0.001, -0.001, 9.7], [-6.216, 0.048, 9.715], [-3.062, -0.024, 9.714], [-4.701, -2.719, 9.714], [-1.595, 4.564, 10.27], [-3.015, 1.786, 10.268], [-4.71, 4.405, 10.27], [-4.66, -0.899, 10.281], [-1.519, -0.967, 10.321], [-6.171, 1.857, 10.324], [-6.29, -3.584, 10.322], [-2.279, 5.857, 12.423], [-1.563, 1.748, 12.426], [-5.473, 3.173, 12.427], [-4.654, -0.898, 12.66], [-0.8, 4.064, 13.995], [-4.653, 5.368, 14.0], [-3.856, 1.364, 13.998], [-6.202, -5.364, 14.016], [-3.102, 3.586, 15.753], [-6.216, 0.91, 15.75], [-2.323, -0.448, 15.752], [-5.438, -3.141, 15.751], [-4.653, -0.886, 17.302], [-1.549, 1.801, 17.313], [-5.44, 3.15, 17.313], [-2.321, 5.841, 17.314], [-3.874, 1.343, 19.053], [-0.779, 4.045, 19.05], [-3.113, -2.693, 19.05], [0.001, 0.0, 19.058], [-5.441, -3.12, 20.596], [-2.333, -0.456, 20.596], [-6.198, 0.91, 20.598], [-3.101, 3.594, 20.612]]}}], "run_times": ["structure search with the learned potential PET-MAD (158 atoms): 442 s on 16 vCPUs (Intel Xeon).", "r²SCAN relaxation in our DFT code (158 atoms): 143 s on 16 vCPUs (Intel Xeon).", "r²SCAN single point in our DFT code (158 atoms): 542 s on 16 vCPUs (Intel Xeon)."]}